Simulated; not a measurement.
{"formula": "Ca2Sb2O2Se3", "space_group": "C2/m", "property": "lattice thermal conductivity", "of": {"temperature_K": 300}, "method": {"name": "harmonic phonons by finite displacements in r²SCAN", "program": "Our DFT code for the forces and phonopy 4.13 for the interpolation, with our own scripts for the force constants and sums", "known_error": "In our tests of r²SCAN, 11 of 136 crystals with a measured structure had an imaginary mode, and in 7 crystals whose lowest mode was at 20i to 73i cm⁻¹, VASP's lay within 9 cm⁻¹ of it."}, "notes": ["Wavevectors q are in the reciprocal axes of the conventional cell.", "The values leave out spin–orbit coupling."], "caution": "The crystal's structure or ground state is in some doubt; see the notes after the results.", "values": {"conductivity_W_per_m_K": null}, "structure": {"cell": {"a": 12.988, "b": 3.924, "c": 9.194, "beta": 122.1}, "sites": [["Ca", "4i", 0.1129, 0, 0.4014], ["Sb", "4i", 0.305, 0, 0.8567], ["O", "4i", 0.3133, 0, 0.648], ["Se", "2a", 0, 0, 0], ["Se", "4i", 0.3758, 0, 0.3034]], "relaxed_in": "r²SCAN", "starting_structure": "a calculated one, made by putting other elements into a structure from the Materials Project or the Crystallography Open Database and relaxing it with the learned potential PET-OMat"}, "ground_state": {"method": "r²SCAN", "program": "our DFT code", "energy_above_hull_meV_per_atom": 4, "magnetic_order": "none"}, "notes_on_the_results": {"notes": ["No conductivity was calculated, since the Boltzmann equation needs every phonon to be real.", "There are imaginary modes at 3 of the 6 wavevectors that were calculated. The lowest calculated mode is 65i cm⁻¹ at q = (1, 0, 1/2). It has 91% of its kinetic energy on Se, and moves the atoms mostly along b. Se moves furthest. So the crystal would distort at 0 K, unless zero-point motion prevents it. Heat can make such a structure stable, which harmonic phonons can't show.", "The remaining notes are on the crystal's structure and ground state.", "In r²SCAN, a gap as narrow as this crystal's is often half the real one, or less."]}, "run_times": {"this_property": ["Our DFT code, r²SCAN single point, 81 runs: from 14 s (9 atoms, 336 k-points) to 48 s (18 atoms, 168 k-points) on 16 vCPUs (AMD EPYC), summing to 43 min.", "Our DFT code, r²SCAN DFPT permittivity and Born charges with their ground state (9 atoms, 120 k-points, further k-points of its own for the field's response): 66 s on 16 vCPUs (AMD EPYC).", "phonopy, phonon spectrum and thermal properties from given force constants (9 atoms): 4 s on 4 vCPUs (AMD EPYC).", "phonopy, phonon density of states from given force constants (9 atoms): 2 s on 4 vCPUs (AMD EPYC).", "Together these used 12 vCPU-hours."]}}